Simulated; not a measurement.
{"material": "amorphous Al₀.₈Si₀.₂O₁.₆ on InGaAs₂", "family": "amorphous insulators on silicon, germanium and other cubic channels", "design": {"channel": "InGaAs2", "host": "Al", "guest": "Si", "share": 0.2, "nitrogen": 0}, "what": "one periodic stack of amorphous Al₀.₈Si₀.₂O₁.₆ and InGaAs₂(001), with two interfaces", "formula": "Al52Ga24In24As40O116Si13", "method": "A stack is periodic, with two abrupt interfaces on InGaAs₂(001), and has no native oxide, interlayer, hydrogen or fixed charge. Both of the channel's faces end in Ga and In. The insulator has just enough extra anions to take the electrons of the faces' cut bonds. The channel is an unstrained, ordered cell of eight atoms, and not a random alloy. The insulator was melted and quenched between the faces by the learned potential PET-MAD, with every mass set to 25 u, under restraints that keep the channel whole, its back bonds free of anions, the anions apart and the film unpolarised. Then r²SCAN relaxed it for up to about eight steps at one k-point, with the channel's inner planes held, and lined up the two sides by the potentials at their atoms. The insulator's edges are medians over 6 cells of the glass alone, which PET-MAD quenched and r²SCAN relaxed. They are from PBE0 with 1/ε∞ of exact exchange, in one snapshot of PET-MAD's zero-point and 300 K vibrations. The channel's edges are HSE06's at r²SCAN's lattice, with the valence edge raised as spin–orbit coupling raises r²SCAN's. The code is our DFT code, but for the channel's lattice and spin–orbit shift and the glass's ε∞, which are VASP's.", "check_against_measurements": {"summary": "This method failed its check, against internal photoemission from one group on 12 channels and photoemission from seven groups on silicon. Between channels, a change in the insulator's conduction edge over the channel's valence edge was 0.68 eV off (root mean square), where 0.5 was allowed and predicting no change gives 0.70. A change of insulator was 0.69 eV off for electrons, against 0.64, and 0.87 for holes, against 0.92. Without silica, both were about twice as far off as predicting no change. Against internal photoemission, the conduction edges of insulators other than silica lay 0.5 eV too low on silicon, on average, and 0.5 eV too high on germanium. Barriers for holes were 0.7 eV too high on average, and Al₂O₃'s and HfO₂'s on silicon 0.9 to 2.3 eV too high. Nine of the alloy channels weren't compared, SiGe among them. The channel's gap, which the barrier for electrons subtracts, is unchecked, as are the density, the permittivity and the bonds.", "properties": {}}, "caveats": ["The potential feels no long-range field, and it sets where the ions near the interface end up, and so the interface's dipole. Melting eight pairs again in r²SCAN moved their mean barriers by up to 0.7 eV, and the standard errors leave that out.", "A stack has a gap if r²SCAN gives it over 0.3 eV at its one k-point. The others are averaged in, and the mean is unsound if they are the majority.", "By our own rule, a cell is partly crystallised if its cations' strongest Bragg peak is over half a perfect crystal's. Glassy ones have 0.15 to 0.4 of it, and some lie between.", "The hybrid's gaps of these glasses can miss those of real films by about 2 eV either way. Silica's is 9.9 eV against a measured 8.9 (Afanas'ev and Stesmans, 2000)."], "against_photoemission": "This very pair wasn't compared. In the check's Al₂O₃ on InGaAs₂, the insulator's conduction edge over the channel's valence edge is 0.27 eV below one group's measured value, and the barrier for holes is 1.33 eV above what follows from that group's gap of the insulator. This design may miss by another amount.", "this_stack": {"electron_barrier_ev": 3.107, "hole_barrier_ev": 3.906, "r2scan_gap_at_one_k_point_ev": 1.336}, "mean_of_all_stacks": {"electron_barrier_ev": 3.652, "hole_barrier_ev": 3.361, "percent_with_a_gap": 100.0}, "partly_crystallised": false, "strongest_bragg_peak_of_the_cations": 0.273, "mean_atom_of_the_channel_faces": {"bonds_to_insulator_anions": 2.25, "bonds_to_insulator_cations": 0.25, "bonds_along_the_face": 0.0, "share_with_under_four_bonds": 0.0}, "largest_force_left_ev_angstrom": 0.132, "quench_ps": 14.1, "structure_from_learned_potential": {"lattice_angstrom": [[11.782, 0.0, 0.0], [0.0, 11.782, 0.0], [0.0, 0.0, 32.926]], "sites_fractional": [["Ga", 0.9909, 0.0095, 0.439], ["In", 0.2308, 0.2409, 0.4617], ["Ga", 0.0043, 0.4791, 0.4502], ["In", 0.2643, 0.7848, 0.4545], ["Ga", 0.4775, 0.0069, 0.4433], ["In", 0.7482, 0.268, 0.4501], ["Ga", 0.5382, 0.5552, 0.4433], ["In", 0.7614, 0.7557, 0.4395], ["As", 0.1306, 0.3727, 0.4046], ["As", 0.3763, 0.1463, 0.4037], ["As", 0.1246, 0.8868, 0.4008], ["As", 0.3889, 0.6517, 0.404], ["As", 0.6201, 0.392, 0.4036], ["As", 0.8684, 0.1352, 0.3996], ["As", 0.6141, 0.8866, 0.4037], ["As", 0.9026, 0.6215, 0.402], ["Ga", 0.0023, 0.2532, 0.3589], ["In", 0.257, 0.0098, 0.357], ["Ga", 0.0108, 0.7552, 0.358], ["In", 0.2596, 0.5092, 0.3601], ["Ga", 0.5031, 0.2587, 0.359], ["In", 0.7484, 0.0017, 0.356], ["Ga", 0.5037, 0.7583, 0.3568], ["In", 0.7592, 0.5056, 0.3573], ["As", 0.1151, 0.125, 0.3131], ["As", 0.385, 0.375, 0.3131], ["As", 0.1151, 0.625, 0.3131], ["As", 0.385, 0.875, 0.3131], ["As", 0.6151, 0.125, 0.3131], ["As", 0.885, 0.375, 0.3131], ["As", 0.6151, 0.625, 0.3131], ["As", 0.885, 0.875, 0.3131], ["Ga", 0.0, 0.0, 0.2684], ["In", 0.25, 0.25, 0.2684], ["Ga", 0.0, 0.5, 0.2684], ["In", 0.25, 0.75, 0.2684], ["Ga", 0.5, 0.0, 0.2684], ["In", 0.75, 0.25, 0.2684], ["Ga", 0.5, 0.5, 0.2684], ["In", 0.75, 0.75, 0.2684], ["As", 0.1151, 0.375, 0.2236], ["As", 0.385, 0.125, 0.2236], ["As", 0.1151, 0.875, 0.2236], ["As", 0.385, 0.625, 0.2236], ["As", 0.6151, 0.375, 0.2236], ["As", 0.885, 0.125, 0.2236], ["As", 0.6151, 0.875, 0.2236], ["As", 0.885, 0.625, 0.2236], ["Ga", 0.0, 0.25, 0.1789], ["In", 0.25, 0.0, 0.1789], ["Ga", 0.0, 0.75, 0.1789], ["In", 0.25, 0.5, 0.1789], ["Ga", 0.5, 0.25, 0.1789], ["In", 0.75, 0.0, 0.1789], ["Ga", 0.5, 0.75, 0.1789], ["In", 0.75, 0.5, 0.1789], ["As", 0.1151, 0.125, 0.1342], ["As", 0.385, 0.375, 0.1342], ["As", 0.1151, 0.625, 0.1342], ["As", 0.385, 0.875, 0.1342], ["As", 0.6151, 0.125, 0.1342], ["As", 0.885, 0.375, 0.1342], ["As", 0.6151, 0.625, 0.1342], ["As", 0.885, 0.875, 0.1342], ["Ga", 0.9994, 0.998, 0.0911], ["In", 0.2588, 0.2433, 0.0875], ["Ga", 0.9997, 0.5016, 0.0898], ["In", 0.2607, 0.7451, 0.0888], ["Ga", 0.4972, 0.0007, 0.0883], ["In", 0.751, 0.2492, 0.0875], ["Ga", 0.497, 0.5002, 0.0931], ["In", 0.7626, 0.7443, 0.0889], ["As", 0.1106, 0.3661, 0.0454], ["As", 0.3974, 0.1294, 0.037], ["As", 0.1291, 0.8857, 0.0504], ["As", 0.4046, 0.6167, 0.0429], ["As", 0.6208, 0.399, 0.0496], ["As", 0.8766, 0.1058, 0.0464], ["As", 0.6196, 0.8662, 0.0453], ["As", 0.9171, 0.644, 0.0434], ["Ga", 0.9749, 0.2484, 0.0058], ["In", 0.2237, 0.0236, 0.9984], ["Ga", 0.0796, 0.7519, 0.9956], ["In", 0.2278, 0.5206, 0.0082], ["Ga", 0.5423, 0.2624, 0.0032], ["In", 0.7051, 0.0212, 0.9979], ["Ga", 0.5583, 0.7183, 0.9975], ["In", 0.7722, 0.5172, 0.0085], ["O", 0.5103, 0.0775, 0.493], ["Si", 0.969, 0.8845, 0.9164], ["O", 0.4348, 0.0979, 0.9058], ["Al", 0.2703, 0.9222, 0.8137], ["O", 0.8395, 0.7193, 0.6247], ["O", 0.0399, 0.8601, 0.8751], ["Al", 0.1374, 0.4252, 0.5376], ["Si", 0.9525, 0.2449, 0.6139], ["Al", 0.5604, 0.1721, 0.5324], ["Al", 0.0879, 0.7495, 0.8469], ["Al", 0.2956, 0.6215, 0.591], ["O", 0.3067, 0.4086, 0.7256], ["O", 0.8843, 0.1634, 0.5839], ["O", 0.1061, 0.7559, 0.4842], ["Si", 0.7881, 0.2075, 0.547], ["O", 0.1965, 0.1928, 0.7265], ["O", 0.3554, 0.5674, 0.6389], ["O", 0.0841, 0.1145, 0.9822], ["O", 0.5435, 0.1059, 0.6389], ["O", 0.4893, 0.2305, 0.7285], ["O", 0.3448, 0.2953, 0.867], ["Al", 0.5938, 0.4353, 0.6685], ["Al", 0.4036, 0.792, 0.745], ["Si", 0.9847, 0.2381, 0.4897], ["O", 0.7692, 0.8881, 0.6987], ["O", 0.4672, 0.0663, 0.5655], ["Al", 0.8853, 0.6894, 0.574], ["O", 0.3106, 0.1848, 0.5971], ["O", 0.3073, 0.5312, 0.8403], ["O", 0.4432, 0.8784, 0.8853], ["O", 0.5762, 0.0144, 0.9508], ["Al", 0.2056, 0.2703, 0.6194], ["O", 0.1725, 0.5621, 0.564], ["O", 0.6616, 0.2986, 0.6768], ["Al", 0.1764, 0.3385, 0.7112], ["Al", 0.7751, 0.464, 0.8835], ["O", 0.4659, 0.4224, 0.7865], ["Al", 0.3586, 0.4435, 0.6729], ["Al", 0.0386, 0.1482, 0.9314], ["Al", 0.7521, 0.61, 0.646], ["O", 0.5285, 0.2794, 0.9474], ["Al", 0.7376, 0.9385, 0.818], ["O", 0.9767, 0.3124, 0.7913], ["Al", 0.7568, 0.5725, 0.7419], ["O", 0.782, 0.72, 0.7526], ["O", 0.066, 0.522, 0.4997], ["Al", 0.401, 0.0833, 0.6181], ["O", 0.2238, 0.3605, 0.6604], ["O", 0.0441, 0.3871, 0.7214], ["O", 0.2707, 0.8179, 0.7275], ["O", 0.5873, 0.8923, 0.5874], ["O", 0.0036, 0.7421, 0.5482], ["O", 0.9761, 0.6808, 0.8182], ["O", 0.9475, 0.2094, 0.8711], ["O", 0.4892, 0.5136, 0.7003], ["O", 0.2731, 0.3993, 0.5072], ["O", 0.4841, 0.303, 0.5506], ["O", 0.2907, 0.6825, 0.9177], ["Si", 0.2426, 0.8872, 0.5945], ["O", 0.8769, 0.549, 0.5552], ["Al", 0.2512, 0.1216, 0.781], ["O", 0.8384, 0.287, 0.7293], ["Al", 0.5255, 0.9596, 0.7988], ["O", 0.3097, 0.9209, 0.949], ["Al", 0.6166, 0.418, 0.8055], ["O", 0.7457, 0.7415, 0.5581], ["O", 0.737, 0.158, 0.92], ["O", 0.5432, 0.7897, 0.729], ["O", 0.2277, 0.7741, 0.8268], ["O", 0.6833, 0.2337, 0.5069], ["O", 0.143, 0.3642, 0.8503], ["O", 0.6564, 0.9544, 0.7714], ["O", 0.5724, 0.2399, 0.8748], ["Si", 0.8116, 0.9854, 0.6693], ["O", 0.6045, 0.8659, 0.8346], ["Al", 0.943, 0.5908, 0.8601], ["Si", 0.5351, 0.7894, 0.8692], ["Al", 0.4461, 0.8586, 0.5825], ["O", 0.845, 0.6981, 0.4919], ["O", 0.5676, 0.4942, 0.6173], ["O", 0.0487, 0.8495, 0.9542], ["O", 0.8814, 0.2711, 0.654], ["O", 0.162, 0.2121, 0.9165], ["Al", 0.631, 0.0324, 0.6031], ["Al", 0.4469, 0.9632, 0.9283], ["Al", 0.5375, 0.4499, 0.5639], ["O", 0.9176, 0.3428, 0.4644], ["O", 0.2434, 0.4687, 0.9182], ["O", 0.709, 0.5426, 0.6915], ["Al", 0.1624, 0.5937, 0.9228], ["O", 0.397, 0.6516, 0.7695], ["O", 0.0997, 0.6002, 0.9706], ["Al", 0.3289, 0.2721, 0.5512], ["O", 0.2969, 0.0664, 0.8313], ["O", 0.7466, 0.0721, 0.8442], ["Al", 0.5732, 0.3763, 0.9046], ["Al", 0.7056, 0.8045, 0.6063], ["O", 0.2979, 0.2692, 0.7902], ["O", 0.8236, 0.6059, 0.8943], ["O", 0.482, 0.4888, 0.9115], ["O", 0.1405, 0.9692, 0.6046], ["O", 0.3491, 0.127, 0.6683], ["Al", 0.72, 0.6328, 0.5187], ["O", 0.7783, 0.3408, 0.5621], ["O", 0.3965, 0.5191, 0.5575], ["O", 0.9448, 0.9989, 0.6616], ["Al", 0.22, 0.329, 0.8973], ["Al", 0.4991, 0.6268, 0.6267], ["Al", 0.6395, 0.1796, 0.8309], ["Si", 0.8536, 0.4396, 0.5833], ["Si", 0.3517, 0.5168, 0.5096], ["O", 0.9163, 0.9104, 0.4722], ["O", 0.6354, 0.5367, 0.7714], ["Si", 0.2728, 0.0888, 0.7055], ["O", 0.6412, 0.5246, 0.5395], ["O", 0.6805, 0.1271, 0.5659], ["O", 0.2132, 0.3487, 0.5755], ["Al", 0.5161, 0.2157, 0.6773], ["O", 0.4622, 0.343, 0.6565], ["O", 0.629, 0.7427, 0.8984], ["O", 0.3612, 0.9319, 0.4734], ["O", 0.6721, 0.2859, 0.7986], ["Al", 0.5778, 0.1508, 0.9226], ["O", 0.9762, 0.37, 0.5929], ["Al", 0.8429, 0.1143, 0.8852], ["Si", 0.9334, 0.3715, 0.7502], ["O", 0.3598, 0.9312, 0.621], ["O", 0.4571, 0.4856, 0.482], ["O", 0.6485, 0.4529, 0.8564], ["Al", 0.1252, 0.6505, 0.5228], ["O", 0.8457, 0.8257, 0.922], ["O", 0.4611, 0.7758, 0.9591], ["Al", 0.7504, 0.7123, 0.9242], ["O", 0.4038, 0.8758, 0.793], ["O", 0.691, 0.6576, 0.9719], ["Al", 0.9958, 0.3232, 0.8424], ["Al", 0.1451, 0.8899, 0.736], ["Si", 0.7866, 0.242, 0.6876], ["O", 0.9462, 0.0254, 0.9137], ["O", 0.6863, 0.1969, 0.9938], ["O", 0.0767, 0.6284, 0.8816], ["O", 0.9101, 0.4444, 0.8585], ["O", 0.7482, 0.9528, 0.6251], ["Al", 0.914, 0.7738, 0.7772], ["O", 0.0769, 0.186, 0.6289], ["O", 0.7992, 0.4849, 0.6244], ["O", 0.8709, 0.4928, 0.7575], ["Al", 0.6824, 0.8357, 0.7361], ["O", 0.2472, 0.744, 0.992], ["O", 0.1667, 0.0012, 0.6915], ["O", 0.6431, 0.646, 0.4697], ["Al", 0.4016, 0.3183, 0.7539], ["O", 0.8602, 0.8737, 0.8102], ["O", 0.1676, 0.9829, 0.7802], ["O", 0.8799, 0.172, 0.5102], ["O", 0.6283, 0.7015, 0.6371], ["O", 0.7234, 0.3882, 0.9254], ["Al", 0.3407, 0.6673, 0.8185], ["O", 0.5146, 0.0956, 0.8212], ["O", 0.221, 0.7547, 0.5977], ["O", 0.3201, 0.9042, 0.5505], ["Al", 0.9638, 0.7915, 0.4982], ["Al", 0.0782, 0.0319, 0.6465], ["O", 0.0243, 0.815, 0.7463], ["O", 0.4351, 0.7125, 0.5892], ["Al", 0.3776, 0.026, 0.5189], ["Si", 0.3242, 0.7803, 0.9545], ["O", 0.2815, 0.6348, 0.5009], ["O", 0.0795, 0.2976, 0.5163], ["O", 0.3027, 0.1619, 0.5138], ["Al", 0.3772, 0.5652, 0.8908], ["O", 0.06, 0.1432, 0.464], ["O", 0.8451, 0.3623, 0.9973], ["Al", 0.7825, 0.2732, 0.9572], ["O", 0.4523, 0.6811, 0.8547], ["O", 0.3448, 0.0547, 0.745], ["Al", 0.4042, 0.1525, 0.8579], ["Al", 0.493, 0.5453, 0.7525], ["O", 0.7598, 0.1071, 0.6847], ["Al", 0.2828, 0.3801, 0.8274], ["O", 0.9288, 0.2326, 0.951]]}, "structure_after_r2scan": {"lattice_angstrom": [[11.782, 0.0, 0.0], [0.0, 11.782, 0.0], [0.0, 0.0, 32.926]], "sites_fractional": [["Ga", 0.9793, 0.9945, 0.4385], ["In", 0.2182, 0.2232, 0.4599], ["Ga", 0.994, 0.4666, 0.4504], ["In", 0.2531, 0.7695, 0.4562], ["Ga", 0.4672, 0.9955, 0.4444], ["In", 0.7444, 0.2596, 0.4463], ["Ga", 0.5255, 0.5469, 0.4433], ["In", 0.7546, 0.7473, 0.4393], ["As", 0.1235, 0.364, 0.4049], ["As", 0.3731, 0.1401, 0.4041], ["As", 0.1205, 0.8784, 0.4018], ["As", 0.3808, 0.647, 0.4036], ["As", 0.6124, 0.3872, 0.4031], ["As", 0.8643, 0.1257, 0.3981], ["As", 0.607, 0.8796, 0.4048], ["As", 0.8982, 0.6154, 0.4017], ["Ga", 0.9984, 0.2484, 0.3585], ["In", 0.2522, 0.0044, 0.3576], ["Ga", 0.0066, 0.7511, 0.3582], ["In", 0.2537, 0.5028, 0.3607], ["Ga", 0.4998, 0.254, 0.3587], ["In", 0.7404, 0.9933, 0.3559], ["Ga", 0.4988, 0.7539, 0.3571], ["In", 0.7539, 0.5009, 0.3573], ["As", 0.1151, 0.125, 0.3131], ["As", 0.385, 0.375, 0.3131], ["As", 0.1151, 0.625, 0.3131], ["As", 0.385, 0.875, 0.3131], ["As", 0.6151, 0.125, 0.3131], ["As", 0.885, 0.375, 0.3131], ["As", 0.6151, 0.625, 0.3131], ["As", 0.885, 0.875, 0.3131], ["Ga", 0.0, 0.0, 0.2684], ["In", 0.25, 0.25, 0.2684], ["Ga", 0.0, 0.5, 0.2684], ["In", 0.25, 0.75, 0.2684], ["Ga", 0.5, 0.0, 0.2684], ["In", 0.75, 0.25, 0.2684], ["Ga", 0.5, 0.5, 0.2684], ["In", 0.75, 0.75, 0.2684], ["As", 0.1151, 0.375, 0.2236], ["As", 0.385, 0.125, 0.2236], ["As", 0.1151, 0.875, 0.2236], ["As", 0.385, 0.625, 0.2236], ["As", 0.6151, 0.375, 0.2236], ["As", 0.885, 0.125, 0.2236], ["As", 0.6151, 0.875, 0.2236], ["As", 0.885, 0.625, 0.2236], ["Ga", 0.0, 0.25, 0.1789], ["In", 0.25, 0.0, 0.1789], ["Ga", 0.0, 0.75, 0.1789], ["In", 0.25, 0.5, 0.1789], ["Ga", 0.5, 0.25, 0.1789], ["In", 0.75, 0.0, 0.1789], ["Ga", 0.5, 0.75, 0.1789], ["In", 0.75, 0.5, 0.1789], ["As", 0.1151, 0.125, 0.1342], ["As", 0.385, 0.375, 0.1342], ["As", 0.1151, 0.625, 0.1342], ["As", 0.385, 0.875, 0.1342], ["As", 0.6151, 0.125, 0.1342], ["As", 0.885, 0.375, 0.1342], ["As", 0.6151, 0.625, 0.1342], ["As", 0.885, 0.875, 0.1342], ["Ga", 0.9996, 0.9981, 0.0898], ["In", 0.2554, 0.2437, 0.0872], ["Ga", 0.0003, 0.4994, 0.0896], ["In", 0.2597, 0.7444, 0.0893], ["Ga", 0.4985, 0.9977, 0.0874], ["In", 0.7511, 0.2448, 0.088], ["Ga", 0.4992, 0.4979, 0.0935], ["In", 0.7578, 0.7489, 0.0883], ["As", 0.1051, 0.3635, 0.0436], ["As", 0.3899, 0.1212, 0.0377], ["As", 0.1171, 0.8686, 0.0496], ["As", 0.4, 0.6113, 0.045], ["As", 0.6145, 0.3887, 0.0491], ["As", 0.8709, 0.1008, 0.0448], ["As", 0.616, 0.8638, 0.0413], ["As", 0.9071, 0.6371, 0.0435], ["Ga", 0.9514, 0.2592, 0.0065], ["In", 0.2225, 0.0024, 0.0008], ["Ga", 0.0562, 0.7325, 0.9945], ["In", 0.22, 0.5243, 0.0086], ["Ga", 0.5308, 0.2515, 0.0026], ["In", 0.6983, 0.0152, 0.9903], ["Ga", 0.5453, 0.706, 0.9975], ["In", 0.7593, 0.5118, 0.0083], ["O", 0.4935, 0.0677, 0.4945], ["Si", 0.9479, 0.8646, 0.9142], ["O", 0.408, 0.0774, 0.9028], ["Al", 0.2413, 0.896, 0.8092], ["O", 0.8204, 0.7021, 0.6239], ["O", 0.0202, 0.8401, 0.8733], ["Al", 0.1223, 0.4051, 0.5394], ["Si", 0.9371, 0.2232, 0.6121], ["Al", 0.5529, 0.1726, 0.5258], ["Al", 0.0638, 0.7276, 0.845], ["Al", 0.2756, 0.6053, 0.5912], ["O", 0.2848, 0.3824, 0.7236], ["O", 0.8637, 0.1428, 0.5828], ["O", 0.0925, 0.7354, 0.4833], ["Si", 0.7731, 0.1897, 0.5456], ["O", 0.1541, 0.1732, 0.7242], ["O", 0.3388, 0.5472, 0.6374], ["O", 0.0799, 0.0803, 0.9837], ["O", 0.5122, 0.0828, 0.6385], ["O", 0.4663, 0.2027, 0.7237], ["O", 0.3173, 0.2675, 0.8638], ["Al", 0.573, 0.4198, 0.6662], ["Al", 0.3764, 0.7678, 0.7426], ["Si", 0.9731, 0.2218, 0.4892], ["O", 0.7382, 0.8715, 0.696], ["O", 0.4458, 0.0167, 0.568], ["Al", 0.8709, 0.6718, 0.5736], ["O", 0.3091, 0.1679, 0.5919], ["O", 0.2841, 0.5028, 0.837], ["O", 0.4206, 0.8539, 0.885], ["O", 0.5483, 0.9977, 0.95], ["Al", 0.1995, 0.2359, 0.6198], ["O", 0.1582, 0.5415, 0.564], ["O", 0.6459, 0.2841, 0.6734], ["Al", 0.151, 0.3206, 0.708], ["Al", 0.753, 0.4421, 0.8804], ["O", 0.4432, 0.3939, 0.7836], ["Al", 0.3383, 0.4205, 0.6706], ["Al", 0.0232, 0.1169, 0.9372], ["Al", 0.7326, 0.5916, 0.6441], ["O", 0.5106, 0.2584, 0.9468], ["Al", 0.7108, 0.9135, 0.8171], ["O", 0.9586, 0.2986, 0.7869], ["Al", 0.7303, 0.554, 0.7399], ["O", 0.7524, 0.7017, 0.751], ["O", 0.053, 0.5028, 0.5005], ["Al", 0.3711, 0.0571, 0.618], ["O", 0.2047, 0.3395, 0.658], ["O", 0.0211, 0.3778, 0.7172], ["O", 0.2413, 0.7906, 0.7267], ["O", 0.5682, 0.8627, 0.5842], ["O", 0.9894, 0.7241, 0.5475], ["O", 0.951, 0.6608, 0.8166], ["O", 0.901, 0.1967, 0.8653], ["O", 0.4671, 0.4888, 0.6992], ["O", 0.2611, 0.3796, 0.5083], ["O", 0.4713, 0.2891, 0.5468], ["O", 0.2679, 0.6559, 0.9168], ["Si", 0.2152, 0.8636, 0.5934], ["O", 0.8642, 0.5307, 0.5558], ["Al", 0.2191, 0.0968, 0.7771], ["O", 0.8165, 0.2735, 0.727], ["Al", 0.4997, 0.9358, 0.7974], ["O", 0.2949, 0.8936, 0.9499], ["Al", 0.5927, 0.3919, 0.8031], ["O", 0.7331, 0.7249, 0.5566], ["O", 0.7176, 0.1268, 0.9233], ["O", 0.5152, 0.7717, 0.7263], ["O", 0.2033, 0.7489, 0.8244], ["O", 0.6772, 0.2227, 0.5027], ["O", 0.1166, 0.3365, 0.8468], ["O", 0.6307, 0.9331, 0.7704], ["O", 0.5589, 0.2167, 0.8746], ["Si", 0.78, 0.9693, 0.6664], ["O", 0.5766, 0.8401, 0.8326], ["Al", 0.9192, 0.5706, 0.8582], ["Si", 0.5096, 0.7634, 0.8678], ["Al", 0.4226, 0.8478, 0.58], ["O", 0.8334, 0.6779, 0.4911], ["O", 0.5507, 0.4778, 0.6151], ["O", 0.0241, 0.827, 0.9525], ["O", 0.8676, 0.2468, 0.6529], ["O", 0.1308, 0.1882, 0.9137], ["Al", 0.5951, 0.0107, 0.5969], ["Al", 0.4228, 0.9445, 0.9261], ["Al", 0.5247, 0.4348, 0.5616], ["O", 0.9088, 0.328, 0.4636], ["O", 0.2183, 0.4447, 0.9134], ["O", 0.685, 0.5254, 0.6894], ["Al", 0.137, 0.5692, 0.9214], ["O", 0.3741, 0.6277, 0.7678], ["O", 0.0779, 0.579, 0.9693], ["Al", 0.3118, 0.26, 0.5484], ["O", 0.2661, 0.0394, 0.8275], ["O", 0.7169, 0.0443, 0.8451], ["Al", 0.5536, 0.3532, 0.9026], ["Al", 0.687, 0.7865, 0.6044], ["O", 0.2746, 0.2406, 0.7868], ["O", 0.8005, 0.5842, 0.8924], ["O", 0.4578, 0.4615, 0.9086], ["O", 0.1117, 0.9451, 0.6026], ["O", 0.2761, 0.1097, 0.659], ["Al", 0.7052, 0.6201, 0.5169], ["O", 0.7605, 0.3224, 0.5618], ["O", 0.385, 0.5018, 0.5562], ["O", 0.9127, 0.9799, 0.6579], ["Al", 0.1918, 0.303, 0.8941], ["Al", 0.4795, 0.6108, 0.6231], ["Al", 0.6143, 0.154, 0.8297], ["Si", 0.8377, 0.4205, 0.5829], ["Si", 0.3375, 0.4993, 0.509], ["O", 0.9024, 0.8893, 0.4695], ["O", 0.6112, 0.5119, 0.7695], ["Si", 0.2252, 0.0693, 0.7015], ["O", 0.6274, 0.5093, 0.5366], ["O", 0.6562, 0.1139, 0.5626], ["O", 0.1955, 0.3242, 0.5766], ["Al", 0.511, 0.2002, 0.6741], ["O", 0.4448, 0.3222, 0.6539], ["O", 0.6063, 0.7175, 0.896], ["O", 0.3544, 0.9156, 0.4742], ["O", 0.6436, 0.2582, 0.7962], ["Al", 0.5519, 0.1299, 0.9209], ["O", 0.9587, 0.3491, 0.5918], ["Al", 0.8185, 0.0915, 0.8845], ["Si", 0.9127, 0.3592, 0.7467], ["O", 0.3301, 0.9065, 0.6211], ["O", 0.4387, 0.4706, 0.479], ["O", 0.6262, 0.4295, 0.8536], ["Al", 0.1104, 0.6313, 0.5229], ["O", 0.8225, 0.8086, 0.9181], ["O", 0.4421, 0.7393, 0.958], ["Al", 0.7294, 0.6929, 0.9215], ["O", 0.3769, 0.856, 0.7896], ["O", 0.6774, 0.6449, 0.9708], ["Al", 0.9671, 0.3025, 0.8384], ["Al", 0.1144, 0.8625, 0.7327], ["Si", 0.7691, 0.2246, 0.6854], ["O", 0.928, 0.0065, 0.9125], ["O", 0.6767, 0.1907, 0.9948], ["O", 0.0529, 0.6072, 0.8799], ["O", 0.8867, 0.4258, 0.855], ["O", 0.717, 0.9398, 0.6224], ["Al", 0.8859, 0.7509, 0.7756], ["O", 0.059, 0.1612, 0.6263], ["O", 0.7832, 0.4653, 0.6242], ["O", 0.848, 0.4788, 0.7552], ["Al", 0.6542, 0.817, 0.7337], ["O", 0.2274, 0.7173, 0.9909], ["O", 0.1258, 0.9732, 0.6904], ["O", 0.6293, 0.6399, 0.4687], ["Al", 0.3797, 0.2894, 0.7506], ["O", 0.8342, 0.8508, 0.809], ["O", 0.1384, 0.9573, 0.7766], ["O", 0.8682, 0.1555, 0.5095], ["O", 0.6093, 0.6821, 0.6345], ["O", 0.704, 0.3636, 0.922], ["Al", 0.316, 0.6404, 0.8166], ["O", 0.4864, 0.0721, 0.8202], ["O", 0.1939, 0.732, 0.5982], ["O", 0.2872, 0.8847, 0.549], ["Al", 0.9511, 0.7718, 0.4972], ["Al", 0.0473, 0.0082, 0.6436], ["O", 0.9942, 0.7887, 0.7439], ["O", 0.4092, 0.699, 0.5879], ["Al", 0.3594, 0.0088, 0.5195], ["Si", 0.3071, 0.7522, 0.9533], ["O", 0.2666, 0.6171, 0.5011], ["O", 0.0656, 0.2803, 0.5166], ["O", 0.2864, 0.1442, 0.5126], ["Al", 0.3478, 0.533, 0.8891], ["O", 0.0491, 0.127, 0.4638], ["O", 0.8344, 0.3625, 0.99], ["Al", 0.7673, 0.257, 0.9553], ["O", 0.4256, 0.6573, 0.8529], ["O", 0.3087, 0.0376, 0.738], ["Al", 0.3699, 0.1237, 0.8544], ["Al", 0.468, 0.5192, 0.7511], ["O", 0.7334, 0.0915, 0.684], ["Al", 0.256, 0.3523, 0.8238], ["O", 0.9127, 0.2066, 0.9533]]}, "definitions": "The barrier for holes is the channel's valence edge less the insulator's, and that for electrons is the insulator's conduction edge less the channel's. By our own rule, the glass's valence edge passes over one filled level for every 20 anions, which in oxides usually puts it 0.2 to 0.7 eV under the highest, and with nitrogen can put it further. Its conduction edge passes over up to as many empty levels that are spread over fewer than ten atoms.", "run_times": ["r²SCAN and HSE06 on the channel's crystal in our DFT code (8 atoms): 279 s on 16 vCPUs (AMD EPYC).", "melt, quench and vibrations of the glass with PET-MAD, 6 runs (117 atoms): 1,820 to 1,961 s each on 4 vCPUs (AMD EPYC).", "r²SCAN relaxation of the glass in our DFT code, 6 runs (117 atoms): 81 to 266 s each on 16 vCPUs (AMD EPYC).", "levels of the glass in our DFT code, once with HSE06 and twice with dielectric-dependent PBE0, 6 runs (117 atoms): 115 to 319 s each on 16 vCPUs (AMD EPYC).", "melt and quench of the insulator on the channel with PET-MAD, 10 runs (269 atoms): 1,323 to 1,539 s each on 16 vCPUs (AMD EPYC).", "r²SCAN relaxation of the stack in our DFT code, 10 runs (269 atoms): 243 to 863 s each on 16 vCPUs (AMD EPYC, Intel Xeon)."]}